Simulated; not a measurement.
{"formula": "RbLiRhF6", "space_group": "P312", "property": "band gap", "method": {"name": "HSE06, without phonons or spin–orbit coupling", "program": "dft", "known_error": "In our one test on a magnet of a 4d or 5d metal HSE06's gap was about 2 eV wider than the measured one, and in 44 magnetic insulators of 3d metals it missed by 0.7 eV on average."}, "notes": ["An atomic sphere holds only a third to three quarters of a 4d or 5d ion's spin.", "The remaining notes are on the crystal's structure and ground state.", "r²SCAN can choose the wrong magnetic order, or give one to a crystal that really has none."], "caution": "Some of these results are doubtful; see the notes after them.", "values": {"band_gap_eV": 2.27, "gap_type": "direct", "valence_top_at": "M", "conduction_bottom_at": "M", "least_direct_gap_eV": 2.27, "sizes_of_the_largest_moments_within_atomic_spheres_μB": {"Rh": 0.63}}, "structure": {"cell": {"a": 5.212, "c": 6.213}, "sites": [["Rb", "1a", 0, 0, 0], ["Li", "1d", "1/3", "2/3", 0.5], ["Rh", "1f", "2/3", "1/3", 0.5], ["F", "6l", 0.3716, 0.0195, 0.6734]], "relaxed_in": "r²SCAN", "starting_structure": "a calculated one from the Alexandria database"}, "ground_state": {"method": "r²SCAN", "program": "dft", "energy_above_hull_meV_per_atom": 33, "band_gap_eV": 0.38, "magnetic_order": "ferromagnetic", "kind_of_order_is_decided_in_this_method": false}, "notes_on_the_results": {"notes": ["Both edges belong to the minority spin.", "HSE06's state is the lower of two that were found with the d or f orbitals filled differently, by 62 meV per atom.", "The remaining notes are on the crystal's structure and ground state.", "The magnetic order is undecided, since the lowest states are too close to rank with confidence.", "The ground state leaves out spin–orbit coupling, which is strong on Rh, and can change or remove the moments, and with them the order and any gap."]}, "run_times": {"this_property": ["HSE06 single point with band energies (9 atoms, 4×4×4 k-mesh, bands at 1 k-point, spin-polarised): 51 s on 16 vCPUs (Intel Xeon).", "PBEsol+U single point, 2 runs (9 atoms, 3×3×3 k-mesh, spin-polarised): 3 to 9 s each on 4 vCPUs.", "PBEsol+U search for the lowest filling of the orbitals (9 atoms, 3×3×3 k-mesh, spin-polarised, light settings): 50 s on 4 vCPUs (Intel Xeon).", "HSE06 single point with band energies (9 atoms, 4×4×4 k-mesh, bands at 1 k-point, spin-polarised): 61 s on 16 vCPUs (Intel Xeon).", "Together these used 34 vCPU-minutes."]}}